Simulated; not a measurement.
{"formula": "Ba2B2O5", "space_group": "Immm", "property": "band gap", "method": {"name": "HSE06, without phonons or spin–orbit coupling, but for the values that name the coupling", "program": "dft", "known_error": "In our tests on crystals other than halides to which it gave 4 to 6 eV, HSE06 missed 14 measured band gaps by 0.4 eV on average, nearly always too narrow, and 28 edges of absorption by as much, either way."}, "caution": "The crystal's structure or ground state is in some doubt; see the notes after the results.", "values": {"band_gap_eV": 4.55, "gap_type": "direct", "valence_top_at": "Γ", "conduction_bottom_at": "Γ", "least_direct_gap_eV": 4.55, "band_gap_with_spin_orbit_eV": 4.55}, "structure": {"cell": {"a": 4.106, "b": 5.787, "c": 13.573}, "sites": [["Ba", "4i", 0, 0, 0.331], ["B", "4i", 0, 0, 0.1021], ["O", "2a", 0, 0, 0], ["O", "8l", 0, 0.2058, 0.1522]], "relaxed_in": "r²SCAN", "starting_structure": "a calculated one from the Alexandria database"}, "ground_state": {"method": "r²SCAN", "program": "dft", "energy_above_hull_meV_per_atom": 87, "band_gap_eV": 3.47, "magnetic_order": "none"}, "notes_on_the_results": {"notes": ["Spin–orbit coupling doesn't change the gap in r²SCAN on this structure, and so is taken not to change HSE06's.", "The remaining notes are on the crystal's structure and ground state.", "Another structure of this formula, one from the Materials Project in space group P2_1/c, lies 83 meV per atom below the crystal."]}, "run_times": {"this_property": ["HSE06 single point with band energies (9 atoms, 48 k-points, bands at 3 k-points): 6 s on 16 vCPUs (AMD EPYC).", "r²SCAN+SOC single point with band energies (9 atoms, 60 k-points, with a search for the band edges over many further k-points): 20 s on 16 vCPUs (Intel Xeon).", "Together these used 6.9 vCPU-minutes.", "Of these, the runs added for a study of the band edges with spin–orbit coupling (methods run: r²SCAN+SOC) used 5.3 vCPU-minutes.", "A calculation may also rest on runs that weren't added for it."]}}